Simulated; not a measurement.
{"fragment": "MoCl4", "formula": "MoCl4", "covered_by": "H*, 12 in the cell, or 10.8 a nm²", "face": "Mo(321)", "about": "Part of a network of reactions for the thermal atomic layer deposition of Mo on itself. The slab was cut from the crystal at rev-vdW-DF2's lattice (a = 3.149 Å), and is 8.2 Å thick, with its lowest 45% of atoms held. It has narrow (110) terraces, between close-packed steps. In rev-vdW-DF2's tests of this slab with Cl, CO and an adatom, a finer k-mesh than the energies' moved an energy of adsorption by up to 0.02 eV (0.9%), a wider cell (where the site was the same) by 0.010 eV (0.5%), and more held layers by 0.007 eV (0.4%), where the percentages are of those energies' mean size.", "method": "Plane-wave PAW DFT in our DFT code. rev-vdW-DF2 made the structures and vibrations, from starts that learned potentials proposed, and r²SCAN+rVV10, optB88-vdW and RPBE are single points on those structures. optB88-vdW is close kin to rev-vdW-DF2, so their agreement shows little. RPBE has no dispersion, so it binds large fragments too weakly, to the slab and to each other. A star marks what is adsorbed. Energies are electronic, with no zero-point energy unless they say so. PET-MAD ran with D3 dispersion. The slab is Mo66, with its lowest 30 atoms held, in a cell of 1.11 nm² by 22.5 Å, with a dipole correction. Its k-mesh is 2×2 shifted for structures and 3×3 for energies, which are extrapolated from a Gaussian smearing of 0.2 eV. Each energy had a search for lower electronic states. rev-vdW-DF2's also tested for a magnet, and the other methods have spin only where it found one. In a bond or a structure the slab's atoms are marked (s) and the layer's (l), and z is from the slab's highest atom under the layer alone. Atoms count as bonded within 1.22 times the sum of their covalent radii plus 0.1 Å, and hollows of different stacking aren't told apart. Wavenumbers are with the slab held still, so by the reduced mass the stretch of a bond to one of its atoms is too low, by up to about half where that atom is much the lighter. The layer is held still too, so the stretch of a heavy atom's bond to one of its light atoms can be several times too low. The layer's copies are spectators, and whatever the equation names is added to them. Every structure has that same count, which stay whole on the slab but are arranged anew, and its energy is taken against the layer alone, as its own search arranged it, which needn't be the lowest way. What is added can squeeze the spectators into the rest of a small cell, which can cost more than on a wide face at this coverage. Only a metal atom that is added, bare or in a complex, may bond to spectators, and not if one of its ligands is their like. Any other bond to one counts as another species, and so as another step. Whether such a layer would form, or last at a process's temperature, isn't tested here.", "the_layer_alone_in_rev-vdW-DF2": {"copies_by_their_bonds": {"H to 3 Mo": 6, "H to 2 Mo": 6}}, "known_errors": ["Against 9 binding energies of H, O and small molecules on Ru, Rh and Ir, derived from measurements, the mean absolute error was 0.33 eV (29% of the mean size) in rev-vdW-DF2, 0.49 (43%) in r²SCAN+rVV10, 0.33 (29%) in optB88-vdW and 0.29 (25%) in RPBE. In rev-vdW-DF2, all of them were too strong. RPBE's error is mostly that of NH₃ and two alkanes, which it binds too weakly or not at all. In rev-vdW-DF2, 7 differences between them of over 0.2 eV (0.61 on average) were 25% off, and 100% had the right sign. So rev-vdW-DF2 missed our pass mark (0.2 eV and 25%, with differences under 50% off and 85% right in sign). Trends between faces are barely tested. No measured case had a halogen, a precursor or a large ligand, or was on Mo or a compound.", "In all 26 whole reactions that were checked against tabulated enthalpies (of metal halides, carbonyls and RuO₄), all four methods put the way from the gaseous precursor to the film too far uphill, by a mean 1.6 to 1.9 eV a molecule (47% to 57% of the mean size). Their spread doesn't show this error, and how it's shared among the steps is unknown.", "That check is of clean faces. Among spectators only two values were checked, water's binding among O on Ru and CO's barrier to burning among O on Rh (with 0.44 of a layer, against the measured 0.5), and the mean absolute error was 0.18 eV (20% of the mean size) in rev-vdW-DF2, 0.33 (37%) in r²SCAN+rVV10, 0.18 (21%) in optB88-vdW and 0.27 (30%) in RPBE. These are too few for a pass.", "A lower arrangement may exist. A fragment that is no step's reactant has seldom had such a start.", "Of 161 random states and tops on covered faces, a search twice as long from another seed found one lower by over 0.1 eV for 29 (18%), by 1.12 eV at most, and only a higher one for 25. It found one for 1 of the 2 that had none.", "In 14 random cases with no spin in the narrower cells, VASP's r²SCAN+rVV10 gave the saddles' heights over their two ends within 0.008 eV of this program's on average (1.0% of their mean size), and 0.04 eV at worst."], "search": "The learned potential PET-MAD relaxed 56 starts, and then 64 changes to the lowest. The starts brought the free molecule down onto the layer or into a hole in it, or took its poses from the clean face, so a lower form may lie behind a barrier. Some were set aside, as it broke up (20 starts). Another learned potential relaxed the lowest again. DFT relaxed 5 of the proposed structures.", "reaction": "MoCl4(g) → MoCl4*", "its_energy_eV": {"covered": {"rev-vdW-DF2": -4.81, "r²SCAN+rVV10": -4.88, "optB88-vdW": -4.57, "RPBE": -2.38, "range": "2.50 eV, 60% of their mean size (0.31 eV without RPBE)", "signs": "agree"}, "clean": {"rev-vdW-DF2": -5.97, "r²SCAN+rVV10": -6.21, "optB88-vdW": -5.9, "RPBE": -3.86}}, "rise_from_the_clean_face_eV": {"rev-vdW-DF2": 1.15, "r²SCAN+rVV10": 1.33, "optB88-vdW": 1.33, "RPBE": 1.48, "range": "0.33 eV, 25% of their mean size (0.18 eV without RPBE)", "signs": "agree"}, "entrance": "PET-MAD pressed the molecule through the layer onto the slab and lifted it off in several ways, and DFT relaxed only the highest point of the lowest one or two, with the height of its centre held and springs that keep its bonds from stretching far, which can raise it. A point whose layer then moved by over 0.8 Å is passed over, so the easiest way in may be lower. It lay 3.3 Å from the slab, and at -0.44 eV against the free molecule in rev-vdW-DF2. So no clear barrier over the gas was seen, but the potential may hide one further in. The layer moved by up to 0.5 Å in that relaxation, so a point further in may lie higher.", "in_rev-vdW-DF2": {"bonded": "Mo to 5 Mo; Cl to 2 Mo (×3); Cl to 1 Mo", "bonded_on_the_clean_face": "Mo to 4 Mo; Cl to 2 Mo (×3); Cl to 1 Mo", "bonds_to_the_slab_Å": {"Mo1–Mo(s)": [2.49, 2.6, 2.69, 3.12, 3.29], "Cl2–Mo(s)": [2.52, 2.83], "Cl3–Mo(s)": [2.53, 2.62], "Cl4–Mo(s)": [2.51], "Cl5–Mo(s)": [2.44, 2.55]}, "own_bonds_Å": {"Mo1–Cl2": 2.55, "Mo1–Cl3": 2.63, "Mo1–Cl4": 2.41, "Mo1–Cl5": 2.77}, "bader_charge_e": -1.47, "bader_charges_e": {"Mo1": 0.72, "Cl2": -0.56, "Cl3": -0.56, "Cl4": -0.55, "Cl5": -0.53}, "work_function_eV": {"the_layer_alone": 5.1, "with_it": 5.08}, "wavenumbers_cm-1": "53 83 88 103 111 135 151 164 177 192 204 232 243 257 293", "to_the_nearest_spectators_Å": ["Cl5–H(l) 2.73", "Cl5–H(l) 2.84", "Cl4–H(l) 2.86"], "structure_Å": "Mo1 0.00 0.00 0.82; Cl2 0.51 2.34 1.69; Cl3 -2.39 0.58 1.75; Cl4 2.18 -0.67 1.62; Cl5 -0.96 -2.23 2.16; Mo(s) -0.25 -0.56 -1.59; Mo(s) 0.79 1.90 -0.78; Mo(s) 2.70 0.00 -0.74; Mo(s) -0.22 -3.18 0.04; Mo(s) -2.22 -1.35 0.12; Mo(s) 1.70 4.27 -0.01; Mo(s) -4.35 0.46 0.02; H(l) 0.92 -4.01 1.32; H(l) -3.38 -2.71 0.75; H(l) 4.94 -1.01 0.93"}, "doubts": ["Some of these results are doubtful; see the notes after them."], "notes_on_the_results": {"doubts": ["In rev-vdW-DF2 1 of 5 starts of MoCl4* didn't stay as they were. The lowest of those became MoCl3* + Cl*, 0.61 eV below the given state, which may be short-lived.", "On PET-MAD 20 of 56 starts of MoCl4* broke up, so it may split where it reaches the slab, as most of those starts put it in a ready hole in the layer. Its state is only the lowest that stayed whole.", "In rev-vdW-DF2 1 of 5 starts of MoCl4* on the clean face didn't stay as they were. The lowest of those became MoCl2* + 2 Cl*, 1.58 eV below the given state, which may be short-lived.", "On PET-MAD 82 of 112 starts of MoCl4* on the clean face broke up, so it may split as it lands. Its state is only the lowest that stayed whole."]}, "run_times": ["a search for a fragment's layers with the learned potential PET-MAD (92 atoms): 1,230 s on 16 vCPUs (AMD EPYC).", "anneals by molecular dynamics, and relaxations with a learned potential, and not DFT (78 atoms): 112 s on one shared H100.", "relaxations with a learned potential, and not DFT, 2 runs (78 to 83 atoms): 1 s each on one shared H100.", "rev-vdW-DF2 relaxation of a slab in our DFT code, 9 runs (78 to 83 atoms): 66 to 258 s each on 16 vCPUs (AMD EPYC, Intel Xeon).", "rev-vdW-DF2 single point on a slab in our DFT code, with a search for lower electronic states, 7 runs (78 to 83 atoms): 18 to 1,414 s each on 16 vCPUs (AMD EPYC, Intel Xeon).", "a search for a fragment's poses with the learned potential PET-MAD (71 atoms): 884 s on 16 vCPUs (AMD EPYC).", "a search for a fragment's poses among spectators with the learned potential PET-MAD (83 atoms): 701 s on 16 vCPUs (AMD EPYC).", "r²SCAN+rVV10 single point on a slab in our DFT code, with a search for lower electronic states, 4 runs (78 to 83 atoms): 177 to 2,146 s each on 16 vCPUs (AMD EPYC, Intel Xeon).", "optB88-vdW single point on a slab in our DFT code, with a search for lower electronic states, 4 runs (78 to 83 atoms): 65 to 453 s each on 16 vCPUs (AMD EPYC, Intel Xeon).", "RPBE single point on a slab in our DFT code, with a search for lower electronic states, 4 runs (78 to 83 atoms): 48 to 301 s each on 16 vCPUs (AMD EPYC, Intel Xeon).", "rev-vdW-DF2 force constants of an adsorbate by finite differences in our DFT code (83 atoms): 440 s on 16 vCPUs (AMD EPYC).", "rev-vdW-DF2 relaxation with a molecule's height held in our DFT code, with the learned potential PET-MAD choosing the steps (83 atoms): 205 s on 16 vCPUs (AMD EPYC)."]}